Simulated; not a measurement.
{"fragment": "I", "formula": "I", "covered_by": "PF3*, 5 in the cell, or 3.7 a nm²", "face": "Mo₃Si(110)", "about": "Part of a network of reactions for the thermal atomic layer deposition of Mo3Si on itself. The slab was cut from the crystal at rev-vdW-DF2's lattice (a = 4.891 Å), and is 6.7 Å thick, with its lowest 44% of atoms held and Si outermost. In rev-vdW-DF2 it had the lowest surface energy of 15 endings of 5 low-index faces that aren't polar, each in its smallest cell, at chemical potentials midway between those of the film's equilibria with its two neighbouring solids. In rev-vdW-DF2's tests of this slab with Cl, CO and an adatom, a finer k-mesh than the energies' moved an energy of adsorption by up to 0.008 eV (0.5%), a wider cell (where the site was the same) by 0.005 eV (0.3%), and more held layers by 0.05 eV (3.1%), where the percentages are of those energies' mean size.", "method": "Plane-wave PAW DFT in our DFT code. rev-vdW-DF2 made the structures and vibrations, from starts that learned potentials proposed, and r²SCAN+rVV10, optB88-vdW and RPBE are single points on those structures. optB88-vdW is close kin to rev-vdW-DF2, so their agreement shows little. RPBE has no dispersion, so it binds large fragments too weakly, to the slab and to each other. A star marks what is adsorbed. Energies are electronic, with no zero-point energy unless they say so. PET-MAD ran with D3 dispersion. The slab is Mo48Si24, with its lowest 32 atoms held, in a cell of 1.35 nm² by 22.5 Å, with a dipole correction. Its k-mesh is 2×2 shifted for structures and 3×3 shifted for energies, which are extrapolated from a Gaussian smearing of 0.2 eV. Each energy had a search for lower electronic states. rev-vdW-DF2's also tested for a magnet, and the other methods have spin only where it found one. In a bond or a structure the slab's atoms are marked (s) and the layer's (l), and z is from the slab's highest atom under the layer alone. Atoms count as bonded within 1.22 times the sum of their covalent radii plus 0.1 Å, and hollows of different stacking aren't told apart. Wavenumbers are with the slab held still, so by the reduced mass the stretch of a bond to one of its atoms is too low, by up to about half where that atom is much the lighter. The layer is held still too, so the stretch of a heavy atom's bond to one of its light atoms can be several times too low. The layer's copies are spectators, and whatever the equation names is added to them. Every structure has that same count, which stay whole on the slab but are arranged anew, and its energy is taken against the layer alone, as its own search arranged it, which needn't be the lowest way. What is added can squeeze the spectators into the rest of a small cell, which can cost more than on a wide face at this coverage. Only a metal atom that is added, bare or in a complex, may bond to spectators, and not if one of its ligands is their like. Any other bond to one counts as another species, and so as another step. Whether such a layer would form, or last at a process's temperature, isn't tested here.", "the_layer_alone_in_rev-vdW-DF2": {"copies_by_their_bonds": {"P to 1 Mo": 5}}, "known_errors": ["Against 9 binding energies of H, O and small molecules on Ru, Rh and Ir, derived from measurements, the mean absolute error was 0.33 eV (29% of the mean size) in rev-vdW-DF2, 0.49 (43%) in r²SCAN+rVV10, 0.33 (29%) in optB88-vdW and 0.29 (25%) in RPBE. In rev-vdW-DF2, all of them were too strong. RPBE's error is mostly that of NH₃ and two alkanes, which it binds too weakly or not at all. In rev-vdW-DF2, 7 differences between them of over 0.2 eV (0.61 on average) were 25% off, and 100% had the right sign. So rev-vdW-DF2 missed our pass mark (0.2 eV and 25%, with differences under 50% off and 85% right in sign). Trends between faces are barely tested. No measured case had a halogen, a precursor or a large ligand, or was on Mo or a compound.", "That check is of clean faces. Among spectators only two values were checked, water's binding among O on Ru and CO's barrier to burning among O on Rh (with 0.44 of a layer, against the measured 0.5), and the mean absolute error was 0.18 eV (20% of the mean size) in rev-vdW-DF2, 0.33 (37%) in r²SCAN+rVV10, 0.18 (21%) in optB88-vdW and 0.27 (30%) in RPBE. These are too few for a pass.", "A lower arrangement may exist. A fragment that is no step's reactant has seldom had such a start.", "Of 161 random states and tops on covered faces, a search twice as long from another seed found one lower by over 0.1 eV for 29 (18%), by 1.12 eV at most, and only a higher one for 25. It found one for 1 of the 2 that had none.", "In 14 random cases with no spin in the narrower cells, VASP's r²SCAN+rVV10 gave the saddles' heights over their two ends within 0.008 eV of this program's on average (1.0% of their mean size), and 0.04 eV at worst."], "search": "The learned potential PET-MAD relaxed 64 starts, and then 32 changes to the lowest. Some were set aside, as a spectator rose out of contact with the slab (1 start); a spectator broke up (1 start). Another learned potential relaxed the lowest again. DFT relaxed 5 of the proposed structures.", "reaction": "I(g) → I*", "its_energy_eV": {"covered": {"rev-vdW-DF2": -2.39, "r²SCAN+rVV10": -2.39, "optB88-vdW": -2.4, "RPBE": -1.64, "range": "0.76 eV, 34% of their mean size (0.01 eV without RPBE)", "signs": "agree"}, "clean": {"rev-vdW-DF2": -2.56, "r²SCAN+rVV10": -2.55, "optB88-vdW": -2.55, "RPBE": -2.02}}, "rise_from_the_clean_face_eV": {"rev-vdW-DF2": 0.17, "r²SCAN+rVV10": 0.17, "optB88-vdW": 0.15, "RPBE": 0.38, "range": "0.23 eV, 106% of their mean size (0.02 eV without RPBE)", "signs": "agree"}, "in_rev-vdW-DF2": {"bonded": "I to 1 Mo and 1 Si", "bonded_on_the_clean_face": "I to 1 Mo and 1 Si", "bonds_to_the_slab_Å": {"I1–Si(s)": [2.76], "I1–Mo(s)": [2.91]}, "bader_charge_e": -0.3, "work_function_eV": {"the_layer_alone": 5.36, "with_it": 5.36}, "wavenumbers_cm-1": "51 64 107", "to_the_nearest_spectators_Å": ["I1–F(l) 3.39", "I1–P(l) 3.79", "I1–P(l) 4.19"], "structure_Å": "I1 0.00 0.00 2.13; Mo(s) 0.06 -1.12 -0.55; Si(s) -1.64 0.77 0.05; F(l) 0.14 -3.30 2.91; P(l) -3.45 -1.56 1.96; P(l) 0.48 4.16 1.98"}, "run_times": ["a search for a fragment's layers with the learned potential PET-MAD (120 atoms): 2,661 s on 16 vCPUs (AMD EPYC).", "anneals by molecular dynamics, and relaxations with a learned potential, and not DFT (92 atoms): 115 s on one shared H100.", "relaxations with a learned potential, and not DFT, 2 runs (92 to 93 atoms): 2 s each on one shared H100.", "rev-vdW-DF2 relaxation of a slab in our DFT code, 10 runs (92 to 93 atoms): 83 to 289 s each on 16 vCPUs (AMD EPYC, Intel Xeon).", "rev-vdW-DF2 single point on a slab in our DFT code, with a search for lower electronic states, 3 runs (92 to 93 atoms): 21 to 633 s each on 16 vCPUs (AMD EPYC).", "a search for a fragment's poses with the learned potential PET-MAD (73 atoms): 72 s on 16 vCPUs (AMD EPYC).", "a search for a fragment's poses among spectators with the learned potential PET-MAD (93 atoms): 250 s on 16 vCPUs (AMD EPYC).", "r²SCAN+rVV10 single point on a slab in our DFT code, with a search for lower electronic states, 2 runs (92 to 93 atoms): 239 to 446 s each on 16 vCPUs (AMD EPYC, Intel Xeon).", "optB88-vdW single point on a slab in our DFT code, with a search for lower electronic states, 2 runs (92 to 93 atoms): 58 to 75 s each on 16 vCPUs (AMD EPYC).", "RPBE single point on a slab in our DFT code, with a search for lower electronic states, 2 runs (92 to 93 atoms): 72 to 100 s each on 16 vCPUs (AMD EPYC, Intel Xeon).", "rev-vdW-DF2 force constants of an adsorbate by finite differences in our DFT code (93 atoms): 98 s on 16 vCPUs (AMD EPYC)."]}